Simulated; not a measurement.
{"formula": "BaInPbH", "space_group": "P3m1", "property": "Bader charges", "method": {"name": "r²SCAN+rVV10, with Bader's analysis of the density", "program": "our DFT code", "known_error": "In our tests on over 100 crystals, our DFT code's and VASP's mean charges of an element differed by 0.01 e in the median, and by about 0.3 e at most, in perchlorates, where our DFT code's match a calculation with all the electrons."}, "notes": ["A Bader charge is not an oxidation state: in a salt it's usually smaller, and in an alloy it also counts how the atoms share the space.", "Our own script averages the atoms' charges, and gives any maximum of the density on a bond between two like atoms of a non-metal or metalloid to those atoms.", "The values leave out spin–orbit coupling.", "The remaining notes are on the crystal's structure and ground state.", "Without spin–orbit coupling, the gap in r²SCAN+rVV10 of a compound of Pb, Bi or Po can be far wider than the real one, as it is in PbTe and Bi₂Te₃.", "With spin–orbit coupling a gap in r²SCAN+rVV10 is usually too narrow, so it needn't be nearer the real one than the gap without."], "values": {"mean_charges_e": {"Ba": 1.31, "In": 0.12, "Pb": -0.87, "H": -0.56}, "mean_basin_volumes_Å3": {"Ba": 29.1, "In": 27.4, "Pb": 41.0, "H": 10.6}}, "structure": {"cell": {"a": 4.833, "c": 5.346}, "sites": [["Ba", "1a", 0, 0, 0], ["In", "1b", "1/3", "2/3", 0.4244], ["Pb", "1c", "2/3", "1/3", 0.5799], ["H", "1b", "1/3", "2/3", 0.0646]], "relaxed_in": "r²SCAN+rVV10", "starting_structure": "a calculated one from the Alexandria database"}, "ground_state": {"method": "r²SCAN+rVV10", "program": "our DFT code", "energy_above_hull_meV_per_atom": 4, "magnetic_order": "none"}, "run_times": {"this_property": ["Our DFT code, r²SCAN+rVV10 single point with Bader charges (4 atoms, 448 k-points): 18 s on 4 vCPUs (Intel Xeon)."]}}